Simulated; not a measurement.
{"material": "amorphous As₃₀Ge₂₄Te₂₆Se₂₀", "nominal_atomic_percent": {"As": 30.0, "Ge": 24.0, "Se": 20.0, "Te": 26.0}, "how_its_cells_were_made": "A learned potential (a NEP) cooled 6 melts of about 100 atoms (starting temperature 1200 K) at 0.7 K/ps, under 0.3 GPa, and another, PET-MAD, annealed them. VASP, in r²SCAN+rVV10 without spin, then relaxed each glass's atoms and volume at 0 K. The melts were cooled under a load, which was chosen to bring six trial glasses near their measured densities. So fast a quench leaves more disorder than a real glass has, and the composition may really crystallise or unmix.", "cell": "Number 6 of 6. One cell's values scatter about the glass's.", "atoms_in_the_cell": {"As": 30, "Ge": 24, "Se": 20, "Te": 26}, "structure": {"method": "A learned potential's quench, last relaxed in r²SCAN+rVV10 by our DFT code.", "cubic_cell_side_angstrom": 14.468, "positions_angstrom": {"As": [[11.71, 14.43, 12.9], [5.08, 7.21, 10.92], [6.74, 8.84, 9.95], [0.11, 13.76, 0.75], [4.01, 0.21, 4.44], [12.83, 6.32, 11.12], [8.91, 12.6, 4.9], [12.76, 12.78, 6.02], [5.17, 3.42, 6.2], [9.02, 7.26, 12.59], [0.85, 6.85, 11.66], [7.71, 12.06, 13.29], [1.21, 9.28, 12.14], [2.33, 4.71, 10.14], [1.99, 2.83, 8.54], [10.02, 11.09, 13.27], [11.31, 12.4, 11.67], [0.68, 2.23, 2.76], [4.17, 1.93, 7.94], [11.42, 1.38, 1.3], [10.42, 12.06, 9.33], [1.41, 9.67, 0.15], [14.42, 14.37, 3.23], [3.38, 4.33, 4.87], [3.68, 6.43, 8.98], [6.14, 7.37, 6.38], [6.76, 3.62, 9.17], [6.58, 9.85, 13.23], [5.94, 0.49, 11.06], [9.39, 14.33, 1.35]], "Ge": [[5.93, 9.7, 1.13], [10.49, 2.85, 14.02], [12.7, 12.59, 8.47], [5.55, 5.34, 7.81], [12.86, 7.61, 4.56], [8.74, 3.3, 2.58], [9.69, 5.78, 10.57], [3.02, 2.28, 3.54], [14.45, 7.67, 0.61], [10.89, 6.54, 14.04], [4.5, 10.46, 4.65], [7.99, 6.73, 2.1], [2.69, 1.64, 12.36], [1.54, 4.04, 6.43], [10.56, 13.88, 6.2], [2.18, 13.4, 3.45], [3.54, 9.19, 11.22], [3.81, 1.09, 0.04], [11.98, 10.48, 5.56], [5.41, 9.21, 7.91], [13.59, 10.9, 11.6], [13.19, 6.03, 7.88], [13.81, 0.21, 11.59], [10.63, 2.04, 8.74]], "Se": [[0.64, 12.82, 12.24], [7.77, 4.32, 11.19], [12.87, 7.91, 9.28], [11.68, 9.36, 3.43], [8.35, 3.68, 0.21], [1.14, 5.95, 13.85], [11.08, 3.11, 2.87], [0.94, 6.3, 7.0], [5.88, 11.15, 6.48], [4.51, 10.88, 12.64], [9.43, 14.04, 8.38], [0.4, 2.21, 12.4], [12.15, 4.51, 13.66], [10.35, 6.46, 1.87], [13.16, 4.38, 9.59], [12.5, 8.29, 13.82], [10.11, 1.56, 12.05], [4.27, 2.85, 1.57], [14.26, 11.03, 9.2], [13.74, 9.02, 6.3]], "Te": [[6.24, 0.9, 13.64], [11.44, 1.8, 6.14], [9.44, 10.44, 6.34], [14.43, 6.34, 2.87], [7.79, 9.17, 2.83], [3.09, 10.06, 8.77], [7.71, 5.11, 4.13], [3.45, 14.05, 10.98], [1.96, 11.09, 4.56], [8.5, 7.37, 8.7], [10.08, 9.28, 11.37], [13.5, 0.55, 9.05], [4.08, 7.88, 4.78], [4.13, 3.72, 11.77], [2.76, 13.16, 0.85], [2.57, 0.27, 6.61], [13.86, 11.25, 1.02], [14.08, 3.53, 4.74], [10.52, 12.43, 2.81], [11.38, 5.91, 5.97], [8.62, 3.24, 7.38], [7.8, 0.94, 3.1], [5.46, 11.87, 2.53], [6.28, 6.21, 0.14], [7.28, 12.67, 10.82], [4.15, 7.8, 0.95]]}}, "density": {"method": "The volume that VASP's r²SCAN+rVV10 gave after the learned potential's quench.", "known_error": "It was about 4% under the measured density in 32 chalcogenide glasses and films.", "g_per_cm3": 4.87}, "thermal_conductivity": {"method": "Calculated by the harmonic theory of Allen and Feldman, in r²SCAN+rVV10 without spin, by our plane-wave PAW DFT code. That relaxed the cell's atoms again at its volume, to 0.003 eV/Å, and found its force constants by perturbation theory, at 300 eV and Γ. They were interpolated to 4×4×4 wavevectors, with the long-ranged forces of the Born charges. A mode's diffusivity sums its couplings to the others by the heat flux, and we gave that sum's delta function a Gaussian's standard deviation of 0.39 meV, which is four spacings of the lower half of the modes. The modes have Bose–Einstein statistics, and the structure is frozen at every temperature. Anharmonicity, the long free paths of sound waves, any electrons' heat and a film's interfaces are left out.", "known_error": "It usually reads low, and it failed its check on changes. For about 35 chalcogenide glasses and films at room temperature, it gave a median of about 0.75 of the measured value, and 0.6 to 1.15 for eight in ten. Most bulk selenides read about 0.7, as did Ge₂Sb₂Te₅, the best-measured film, while one laboratory's films and two Te-rich glasses mostly read high. It followed the changes among bulk Ge–Ga–Se glasses, but among like tellurides it did worse than assuming none. Other temperatures are unchecked, and many such glasses soften or crystallise below 600 K.", "at_300_k_w_per_m_k": 0.14, "along_x_y_and_z_at_300_k_w_per_m_k": [0.113, 0.145, 0.163], "by_temperature_w_per_m_k": {"100 K": 0.128, "150 K": 0.135, "200 K": 0.138, "250 K": 0.139, "300 K": 0.14, "400 K": 0.141, "500 K": 0.141, "600 K": 0.142}}, "dielectric_response": {"method": "Perturbation theory in r²SCAN+rVV10 by our DFT code, on one shifted k-point, with the ions' part from the harmonic modes at Γ. One soft mode can dominate that part in a cell.", "known_error": "These weren't checked against measurements, and defect levels in a quenched cell's gap can inflate them. In 99 chalcogenide cells the electronic constant was a median 6% above that of a method in VASP, and the static one 9%. In this cell, the program warned that the k-points may be too few for this response.", "electronic_dielectric_constant": 11.7, "static_dielectric_constant": 15.8, "mean_born_charges_e": {"As": 0.11, "Ge": 2.11, "Se": -1.61, "Te": -0.83}}, "run_times": ["r²SCAN+rVV10 relaxation, perturbation theory with a field and Allen–Feldman sums in our DFT code (100 atoms): 1,314 s on 16 vCPUs (AMD EPYC)."]}